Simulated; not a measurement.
{"formula": "La2IrAgGe4", "space_group": "Amm2", "property": "optical response and colour of a metal", "method": {"name": "r²SCAN", "program": "dft", "known_error": "In our tests on 21 metals, its reflectance near 633 nm missed the measured one by 4 percentage points in the median, but by 19 to 28 in copper, TiN and AuAl₂, and in an earlier test by 38 in VN."}, "notes": ["The spectrum is that of independent particles, without local fields or spin–orbit coupling. The free electrons' damping isn't calculated, but taken as 0.1 eV. The transitions between bands are smeared by 0.1 eV, and their lifetimes, which would smooth peaks and dips, are left out.", "A reflectance is a flat surface's at normal incidence, and the colour is that of its mirror reflection in daylight. They and ε are means over polarisations. The film is free-standing and has that mean ε, and the sunlight is AM1.5G. The sphere is far smaller than the wavelength, and a value for a range is a mean over photon energy.", "r²SCAN misplaces the f levels of La, so the transitions from or to them are unreliable.", "The lowest plasmon is taken as the first energy at which ε₁ rises through zero with an ε₂ under 2, or under 5 if that zero is sharp. The strongest peak of energy loss can lie far higher. Over 8 eV ε₁ often grazes zero, so the plasmon can be many eV wide, and another zero could have counted. Its energy hasn't been tested against measurement."], "structure": {"cell": {"a": 4.433, "b": 4.453, "c": 17.509}, "sites": [["La", "2a", 0, 0, 0], ["La", "2b", 0.5, 0, 0.2188], ["Ir", "2a", 0, 0, 0.7934], ["Ag", "2b", 0.5, 0, 0.441], ["Ge", "2a", 0, 0, 0.3581], ["Ge", "2a", 0, 0, 0.6552], ["Ge", "2b", 0.5, 0, 0.5833], ["Ge", "2b", 0.5, 0, 0.8582]], "relaxed_in": "r²SCAN", "starting_structure": "a calculated one from the Open Quantum Materials Database"}, "values": {"unscreened_plasma_energy_of_free_electrons_eV": 3.44, "least_unscreened_plasma_energy_over_polarisations_eV": 2.19, "polarisation_of_plasmon_and_onset": "along b", "lowest_plasmon_eV": 13.39, "interband_onset_eV": null, "reflectance_percent": {"450 nm": 46, "550 nm": 47, "633 nm": 50, "650 nm": 50}, "permittivity_at_633_nm": {"ε1": 1.1, "ε2": 16}, "interband_ε2": {"0.5 eV": 54, "0.75 eV": 52, "1 eV": 33, "1.25 eV": 24, "1.5 eV": 21, "2 eV": 16, "3 eV": 13, "5 eV": 9.5}, "colour_CIELAB": {"L*": 75, "a*": 1, "b*": 2, "C*": 2}, "sunlight_absorbed_by_an_opaque_piece_percent": 46, "daylight_through_a_10_nm_film_percent": 29, "width_of_hyperbolic_range_eV": 0.0, "absorption_of_a_small_sphere_in_water_um2_per_um3": {"400 to 700 nm": 16, "700 to 1350 nm": 5.8}, "mean_interband_ε2_from_800_to_2500_nm": 36}, "ground_state": {"method": "r²SCAN", "program": "dft", "energy_above_hull_meV_per_atom": 39, "magnetic_order": "none"}, "notes_on_the_results": {"notes": ["The free electrons' plasma energy is 3.44 eV (3.8 along a, 4.0 along b and 2.2 along c). The plasmon is given for light polarised along b, where the crystal conducts best. That polarisation's ε₁ first rises through zero at 1.43 eV, but with an ε₂ of 17 that is too damped to count as a plasmon. The lowest zero that is sharp, or has little loss, is the plasmon at 13.39 eV.", "Up to 8 eV, the mean ε₂ of the transitions between bands has a local peak of 54 at 0.6 eV. For light polarised along b, the ε₂ of the transitions between bands is already over 1 at 0.3 eV, the lowest energy that is looked at, so no onset is given. A clear window, in which it stays under 1 just above the plasmon, is looked for only where the plasmon lies under 5 eV.", "At 633 nm, by axis, ε is −3.8 + 15i along a, 2.0 + 15i along b and 5.1 + 18i along c. Depending on the polarisation, it reflects 55% along a, 46% along b and 48% along c, a contrast of 9 points.", "The absorption of a small sphere of it in water has no strong, clear peak between 0.5 and 5 eV, but rises to 52 μm² per μm³ by 5 eV. The sphere's plasmon needs ε₁ near −3.5 and a small ε₂.", "From 0.3 eV, the lowest energy that is looked at, to 2.68 eV, ε₁ is negative for one polarisation and positive for another, and that is the widest of several such stretches. But to count as hyperbolic it has to be larger in size than ε₂ in both, and no such range is 0.05 eV wide. Within that stretch it comes nearest at 1.32 eV, where ε is −12 + 27i along a, −1.3 + 19i along b and 8.7 + 24i along c."]}, "run_times": {"this_property": ["r²SCAN single point with independent-particle optics (8 atoms, 384 k-points, 192-point k-mesh for the optics, 137 bands, k·p interpolation between the k-points): 2.0 min on 4 vCPUs (AMD EPYC)."]}}